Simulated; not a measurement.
{"material": "amorphous Ge₃₉Te₃₄S₂₇", "family": "infrared chalcogenide glasses", "design": {"base": "Ge", "second": "Te", "second_percent": 34, "third": "S", "third_percent": 27, "fourth": null, "fourth_percent": 0}, "nominal_atomic_percent": {"Ge": 39.0, "S": 27.0, "Te": 34.0}, "method": "One cell of this glass, which learned potentials quenched from the melt and DFT then relaxed. One cell's values scatter about the glass's. The melts were cooled under a load, which was chosen to bring six trial glasses near their measured densities. So fast a quench leaves more disorder than a real glass has, and the composition may really crystallise or unmix. VASP then calculated the cells in r²SCAN+rVV10 at one k-point, without spin. A cell counts as relaxed if no force is over 0.15 eV/Å. A learned potential proposes how the ions follow a strain or a field, and directions in which it slides are pinned. That can leave one cell's modulus a fifth too high. The moduli are Voigt's averages, an upper bound. Neighbours are counted within 0.4 Å of the sum of their covalent radii but not across four-membered rings, and their means are over the atoms. The mean bond length averages each kind of bond's median. The formation energy is from the elements' crystals and molecules, whose runs had their own cutoff and k-meshes, with no correction. The electrons' responses are plain r²SCAN's. The spectrum is of independent electrons on a finer mesh, with the empty bands raised by HSE06's shift. Tauc's line is fitted where α is 100,000 to 400,000 per cm. The index is at 1550 nm, from that spectrum alone. The index leaves out the defects' absorption, below the Tauc gap or under 0.25 eV in r²SCAN. A nearly gapless cell's index can be a fifth from the others'.", "check_against_measurements": {"summary": "Against measurements on chalcogenide films and glasses, this method's mean error, and its root-mean-square error in a change, were: density 3% low and 4% (32 cases, and 1 with no value); Young's modulus 14% low and 20% (32 cases); index 7% high and 11% (18 cases); dielectric constant κ 4% high and 24% (8 cases, and 2 with no value); Tauc gap 22% low and 29% (27 cases). Over amorphous materials of all sorts, they were 1% high and 2% for 50 bond lengths, and 1% high and 13% for 53 coordination numbers. Between like materials the Tauc gap did no better than predicting no change. There were too few cases to judge dielectric constant κ. No formation energy or thermal conductivity was compared.", "properties": {"density": {"bar": "met", "least_change_taken_as_resolved": "10%"}, "Young's modulus": {"bar": "missed, with an error in a change of 20%, against a bar of 13% and 44% for predicting no change", "least_change_taken_as_resolved": "22%"}, "refractive index": {"bar": "missed, with an error in a change of 11%, against a bar of 3.5% and 22% for predicting no change", "least_change_taken_as_resolved": "13%"}, "mean bond length": {"bar": "missed, with an error in a change of 2.7% among films, against a bar of 2% and 22% for predicting no change", "least_change_taken_as_resolved": "4%"}, "mean coordination number": {"bar": "missed, with an error in a change of 13% (15% among films), against a bar of 10% and 69% for predicting no change", "least_change_taken_as_resolved": "17%"}}, "failed": {"Tauc gap, between like materials": "an error in a change of 29%, against a bar of 9% and 24% for predicting no change"}}, "atoms_in_the_cell": {"Ge": 39, "S": 27, "Te": 34}, "density_g_per_cm3": 4.51, "youngs_modulus_gpa": 24.753, "mean_coordination": 2.72, "mean_bond_length_angstrom": 2.476, "formation_energy_ev_per_atom": -0.086, "refractive_index": 3.644, "tauc_gap_ev": 0.682, "bulk_modulus_gpa": 16.678, "shear_modulus_gpa": 9.88, "hse06_gap_between_levels_at_gamma_ev": 0.63, "failures": ["It gave no response to a field. Its ε∞ was very uneven or far too large, as a level in the gap can make it, and is left out."], "structure_from_the_learned_potential": {"cubic_cell_side_angstrom": 14.349, "positions_angstrom": {"Ge": [[0.496, 13.715, 4.531], [13.827, 7.541, 13.462], [6.471, 10.767, 4.372], [2.052, 5.858, 1.064], [13.545, 11.79, 3.673], [12.769, 12.854, 6.935], [10.156, 10.158, 6.925], [4.381, 0.426, 10.669], [4.307, 7.529, 4.488], [14.178, 5.334, 6.974], [12.4, 12.359, 0.26], [10.597, 9.464, 11.894], [7.311, 9.705, 9.864], [1.769, 11.579, 0.521], [9.107, 4.004, 13.241], [12.263, 1.376, 13.003], [1.581, 8.715, 10.447], [10.968, 3.904, 7.412], [9.815, 12.341, 9.433], [3.493, 2.539, 9.775], [5.626, 2.499, 6.508], [5.16, 0.871, 1.182], [5.088, 3.408, 13.452], [8.014, 7.128, 12.033], [7.672, 2.284, 9.432], [1.367, 1.774, 12.999], [1.875, 13.847, 7.859], [10.36, 7.054, 9.064], [8.66, 1.612, 6.28], [11.308, 6.964, 5.523], [6.88, 5.309, 3.028], [2.671, 7.562, 7.7], [8.688, 3.593, 2.47], [4.776, 10.018, 9.698], [7.187, 14.067, 3.712], [8.844, 8.51, 3.374], [5.972, 6.943, 1.414], [5.849, 10.872, 1.897], [0.406, 2.544, 0.902]], "S": [[7.646, 3.537, 5.913], [4.336, 8.213, 2.363], [12.663, 1.646, 0.818], [9.576, 4.85, 8.81], [14.032, 1.157, 11.652], [13.168, 10.971, 5.74], [1.592, 5.605, 8.282], [2.199, 12.996, 5.806], [10.569, 12.908, 7.197], [9.618, 7.7, 6.799], [1.294, 9.273, 8.303], [7.972, 7.544, 9.61], [13.027, 3.956, 8.283], [6.165, 12.792, 5.259], [8.747, 10.42, 4.565], [10.546, 1.721, 7.472], [7.093, 0.706, 7.6], [10.429, 7.257, 12.061], [13.162, 7.331, 6.747], [13.312, 0.38, 5.801], [7.75, 6.882, 4.428], [9.184, 0.43, 4.466], [8.197, 10.97, 8.165], [5.887, 1.478, 3.361], [3.899, 2.84, 1.015], [0.113, 13.178, 0.226], [7.831, 4.835, 11.635]], "Te": [[4.197, 13.095, 8.729], [0.761, 4.255, 4.755], [12.086, 9.733, 14.072], [5.461, 3.968, 8.914], [0.362, 9.981, 2.239], [3.919, 7.457, 10.252], [11.323, 12.553, 2.604], [3.289, 13.175, 2.305], [11.655, 10.277, 9.65], [4.931, 6.178, 13.575], [14.188, 12.749, 9.094], [1.883, 11.059, 11.619], [6.832, 0.548, 11.349], [2.458, 3.861, 11.78], [1.76, 1.075, 2.97], [9.775, 5.549, 0.854], [11.003, 3.186, 11.689], [5.367, 9.203, 6.196], [11.404, 8.18, 3.237], [7.753, 2.268, 0.281], [4.535, 10.678, 12.291], [3.122, 14.166, 12.855], [7.704, 8.98, 1.033], [13.833, 5.123, 0.384], [8.33, 10.754, 12.067], [0.424, 6.598, 3.318], [7.697, 12.816, 1.511], [4.638, 4.972, 4.418], [10.888, 13.523, 12.864], [1.782, 2.106, 7.873], [1.883, 8.196, 14.115], [1.904, 8.24, 5.106], [13.899, 7.189, 10.905], [11.001, 4.514, 4.902]]}}, "structure_relaxed_by_dft": {"cubic_cell_side_angstrom": 14.357, "positions_angstrom": {"Ge": [[0.559, 13.756, 4.505], [13.922, 7.592, 13.545], [6.431, 10.79, 4.287], [2.295, 5.921, 1.036], [13.648, 11.795, 3.696], [12.795, 12.896, 6.907], [10.178, 10.141, 6.821], [4.361, 0.452, 10.724], [4.365, 7.54, 4.523], [14.039, 5.307, 7.004], [12.407, 12.313, 0.284], [10.615, 9.463, 11.842], [7.32, 9.739, 9.762], [1.794, 11.502, 0.573], [9.101, 4.049, 13.269], [12.239, 1.39, 13.071], [1.577, 8.744, 10.502], [10.887, 3.886, 7.463], [9.897, 12.329, 9.381], [3.497, 2.578, 9.822], [5.626, 2.354, 6.606], [5.229, 0.914, 1.09], [5.039, 3.426, 13.378], [7.999, 7.186, 12.049], [7.756, 2.177, 9.484], [1.344, 1.8, 13.07], [1.877, 13.866, 7.862], [10.336, 7.041, 9.06], [8.678, 1.545, 6.285], [11.23, 6.967, 5.538], [6.877, 5.244, 2.983], [2.39, 7.546, 7.715], [8.748, 3.555, 2.466], [4.783, 10.108, 9.566], [7.197, 14.085, 3.673], [8.816, 8.5, 3.316], [5.98, 6.922, 1.375], [5.809, 10.915, 1.796], [0.408, 2.58, 0.962]], "S": [[7.613, 3.436, 5.89], [4.326, 8.174, 2.368], [12.656, 1.725, 0.878], [9.433, 4.853, 8.767], [14.021, 1.166, 11.731], [13.307, 11.004, 5.775], [1.412, 5.625, 8.389], [2.247, 13.032, 5.815], [10.586, 12.901, 7.128], [9.535, 7.709, 6.812], [1.174, 9.314, 8.349], [7.942, 7.563, 9.597], [12.911, 4.031, 8.422], [6.166, 12.816, 5.213], [8.695, 10.401, 4.515], [10.581, 1.682, 7.468], [7.143, 0.61, 7.643], [10.414, 7.256, 12.059], [13.096, 7.334, 6.754], [13.344, 0.407, 5.755], [7.703, 6.889, 4.372], [9.211, 0.395, 4.451], [8.258, 10.995, 8.089], [5.934, 1.504, 3.288], [3.943, 2.906, 1.006], [0.106, 13.127, 0.362], [7.775, 4.873, 11.688]], "Te": [[4.235, 13.19, 8.722], [0.848, 4.221, 4.881], [12.019, 9.69, 14.115], [5.565, 3.908, 8.989], [0.503, 9.899, 2.403], [3.943, 7.455, 9.978], [11.357, 12.446, 2.648], [3.328, 13.219, 2.24], [11.684, 10.194, 9.559], [4.838, 6.214, 13.544], [14.155, 12.848, 9.101], [1.974, 11.124, 11.607], [6.822, 0.483, 11.392], [2.404, 3.895, 11.83], [1.862, 1.135, 2.998], [9.783, 5.592, 0.868], [11.019, 3.21, 11.72], [5.332, 9.336, 6.194], [11.408, 8.218, 3.281], [7.847, 2.237, 0.252], [4.61, 10.615, 12.215], [3.052, 14.164, 12.882], [7.668, 8.981, 0.966], [13.871, 5.231, 0.509], [8.344, 10.788, 11.99], [0.441, 6.476, 3.308], [7.737, 12.805, 1.489], [4.66, 4.964, 4.476], [10.9, 13.5, 12.904], [1.746, 2.113, 7.935], [1.987, 8.275, 14.094], [1.903, 8.274, 5.132], [13.912, 7.163, 10.989], [11.006, 4.492, 4.952]]}}, "run_times": ["melt and quench on a learned NEP in LAMMPS, and an anneal on PET-MAD-S 1.6, 6 runs (100 atoms): 951 to 1,048 s each on 4 vCPUs (AMD EPYC).", "r²SCAN+rVV10 relaxation in VASP, 6 runs (100 atoms): 575 to 2,766 s each on 16 vCPUs (AMD EPYC, Intel Xeon).", "r²SCAN response to a field in VASP, 3 runs (100 atoms): 2,961 to 6,468 s each on 16 vCPUs (AMD EPYC).", "r²SCAN+rVV10 force constants in VASP, 3 runs (100 atoms): 851 to 900 s each on 16 vCPUs (AMD EPYC).", "r²SCAN+rVV10 elastic constants in VASP, 6 runs (100 atoms): 983 to 1,604 s each on 16 vCPUs (AMD EPYC).", "HSE06 levels in VASP, 4 runs (100 atoms): 170 to 237 s each on 16 vCPUs (AMD EPYC).", "r²SCAN optical spectrum in VASP, 4 runs (100 atoms): 517 to 870 s each on 16 vCPUs (AMD EPYC, Intel Xeon).", "r²SCAN response to a field in VASP, with no result: 158 s on 16 vCPUs (AMD EPYC)."]}